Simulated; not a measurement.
{"formula": "AgTa2Te4", "space_group": "Pm", "property": "Bader charges", "method": {"name": "r²SCAN+rVV10, with Bader's analysis of the density", "program": "our DFT code", "known_error": "In our tests on over 100 crystals, our DFT code's and VASP's mean charges of an element differed by 0.01 e in the median, and by about 0.3 e at most, in perchlorates, where our DFT code's match a calculation with all the electrons."}, "notes": ["Sites are numbered by element in the order of the structure's list, and are given only where an element's atoms differ by 0.05 e or more.", "A Bader charge is not an oxidation state: in a salt it's usually smaller, and in an alloy it also counts how the atoms share the space.", "Our own script averages the atoms' charges, and gives any maximum of the density on a bond between two like atoms of a non-metal or metalloid to those atoms.", "Electrons between the atoms, as in an electride, count as an atom's unless the density has a maximum there.", "The values leave out spin–orbit coupling."], "values": {"mean_charges_e": {"Ag": 0.16, "Ta": 1.1, "Te": -0.59}, "charges_of_unlike_sites_e": {"Te1": -0.61, "Te2": -0.54, "Te3": -0.62, "Te4": -0.59}, "mean_basin_volumes_Å3": {"Ag": 23.2, "Ta": 16.0, "Te": 31.1}}, "structure": {"cell": {"a": 6.666, "b": 3.585, "c": 7.857, "beta": 106.95}, "sites": [["Ag", "1a", 0, 0, 0], ["Ta", "1a", 0.2698, 0, 0.4636], ["Ta", "1b", 0.6233, 0.5, 0.4456], ["Te", "1a", 0.4418, 0, 0.1758], ["Te", "1a", 0.9407, 0, 0.6458], ["Te", "1b", 0.4638, 0.5, 0.7323], ["Te", "1b", 0.948, 0.5, 0.2656]], "relaxed_in": "r²SCAN+rVV10", "starting_structure": "a calculated one, made by putting other elements into a structure from the Materials Project or the Crystallography Open Database and relaxing it with the learned potential PET-OMat"}, "ground_state": {"method": "r²SCAN+rVV10", "program": "our DFT code", "energy_above_hull_meV_per_atom": 24, "magnetic_order": "none"}, "run_times": {"this_property": ["Our DFT code, r²SCAN+rVV10 single point with Bader charges (7 atoms, 540 k-points): 22 s on 16 vCPUs (AMD EPYC)."]}}